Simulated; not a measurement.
{"formula": "TiAs2O7", "space_group": "C2/c", "property": "lattice thermal conductivity", "of": {"temperature_K": 600}, "method": {"name": "the phonons' Boltzmann equation with three-phonon, four-phonon and isotope scattering, and wave-like tunnelling between branches, on forces from r²SCAN", "program": "The DFT code, phono3py 4.13 and FourPhonon 1.3, with our own scripts for the force constants", "known_error": "In our test of r²SCAN near 300 K on 44 crystals that are bonded in three dimensions, it lay typically 13% above single crystals' measured values and 50% above polycrystals', and one in ten was off by a factor of 2."}, "notes": ["The conductivity is a mean over directions, for the perfect lattice as it is at 0 K, whether or not that survives to this temperature.", "The force constants were fitted to the forces in 70 randomly displaced supercells, with Born charges found by perturbation theory with r²SCAN.", "The strongest bonds set the cubic forces' share, which says little of a loosely held atom.", "The carriers' medians are weighted by the heat that each mode carries, and that of the free path needn't be the product of the other two. These medians follow whichever modes still carry the heat, so more scattering can raise them.", "Branches are counted from the lowest at each wavevector.", "The phonons' mesh has 350 wavevectors, and a listed mode's share of the heat is that of all its equivalent wavevectors together. The modes nearest Γ also stand for the longer waves that the mesh misses, so their shares, and those of the lowest frequencies, depend on the mesh. The four-phonon rates are sampled at random, so the lifetime and share of a mode that is scattered mostly that way can be far off.", "Tunnelling between branches is in the conductivity, and is left out of the shares of the heat and of the medians.", "The grains' walls are taken to scatter every phonon. The values by axis within one grain have the bulk crystal's tunnelling.", "An element's sites are numbered in the order in which the structure lists them.", "Wavevectors q are in the reciprocal axes of the conventional cell.", "The remaining notes are on the crystal's structure and ground state.", "In a wide-gap oxide of Ti, V, Nb, Ta, Mo or W, the gap in r²SCAN is typically 0 to 15% below the measured edge of absorption, by our tests."], "structure": {"cell": {"a": 6.903, "b": 7.973, "c": 9.459, "beta": 103.96}, "sites": [["Ti", "4a", 0, 0, 0], ["As", "8f", 0.1945, 0.3664, 0.1988], ["O", "4e", 0, 0.4716, 0.25], ["O", "8f", 0.1059, 0.1817, 0.13], ["O", "8f", 0.1296, 0.1607, 0.6466], ["O", "8f", 0.2408, 0.0086, 0.9228]], "relaxed_in": "r²SCAN", "starting_structure": "a measured one from the Crystallography Open Database"}, "values": {"conductivity_W_per_m_K": 3.4, "conductivity_by_axis_W_per_m_K": {"a": 3.5, "b": 3.0, "c": 3.8}, "principal_conductivities_W_per_m_K": [3.0, 3.1, 4.0], "isotopically_pure_conductivity_W_per_m_K": 3.4, "conductivity_in_100_nm_grains_W_per_m_K": 2.8, "conductivity_by_axis_within_one_100_nm_grain_W_per_m_K": {"a": 3.0, "b": 2.5, "c": 3.1}, "frequency_below_which_heat_is_carried_in_100_nm_grains_cm-1": {"50%": 76, "90%": 287}, "percent_of_heat_by_the_lowest_three_branches_in_100_nm_grains": 59, "lattice_thermal_diffusivity_mm2_per_s": 1.1, "isochoric_heat_capacity_MJ_per_m3_K": 2.94, "heat_carriers": {"median_free_path_nm": 16, "median_speed_km_per_s": 3.0, "median_lifetime_ps": 4.6, "percent_of_heat_capacity_that_carries_half_the_heat": 0.67}, "frequency_below_which_heat_is_carried_cm-1": {"50%": 66, "90%": 242}, "percent_of_heat_by_frequency_cm-1": {"0 to 50": 39, "50 to 100": 31, "100 to 150": 12, "150 to 200": 4, "200 to 250": 3, "250 to 300": 2, "300 to 350": 3, "over 350": 5}, "percent_of_heat_by_branch": {"1": 23, "2": 25, "3": 19, "4": 3, "5": 2, "6": 3, "7 to 60": 24}, "modes_that_carry_the_most_heat": [{"branch": 3, "at": "q = (1/7, 0, 0)", "equivalent_wavevectors": 2, "frequency_cm-1": 41, "speed_km_per_s": 6.3, "lifetime_ps": 14, "percent_of_heat": 3.3}, {"branch": 3, "at": "q = (0, 0, 1/5)", "equivalent_wavevectors": 2, "frequency_cm-1": 48, "speed_km_per_s": 6.5, "lifetime_ps": 12, "percent_of_heat": 3.0}, {"branch": 1, "at": "q = (1/7, 1/5, 0)", "equivalent_wavevectors": 4, "frequency_cm-1": 35, "speed_km_per_s": 3.4, "lifetime_ps": 21, "percent_of_heat": 2.9}, {"branch": 3, "at": "q = (0, 1/5, 0)", "equivalent_wavevectors": 2, "frequency_cm-1": 46, "speed_km_per_s": 5.2, "lifetime_ps": 13, "percent_of_heat": 2.6}, {"branch": 2, "at": "q = (0, 0, 1/5)", "equivalent_wavevectors": 2, "frequency_cm-1": 30, "speed_km_per_s": 4.7, "lifetime_ps": 17, "percent_of_heat": 2.3}, {"branch": 2, "at": "q = (1/7, 1/5, 0)", "equivalent_wavevectors": 4, "frequency_cm-1": 42, "speed_km_per_s": 4.3, "lifetime_ps": 9.7, "percent_of_heat": 2.1}, {"branch": 2, "at": "q = (1/7, 0, −1/5)", "equivalent_wavevectors": 2, "frequency_cm-1": 29, "speed_km_per_s": 3.7, "lifetime_ps": 24, "percent_of_heat": 2.0}, {"branch": 2, "at": "q = (0, 1/5, 1/5)", "equivalent_wavevectors": 4, "frequency_cm-1": 41, "speed_km_per_s": 4.0, "lifetime_ps": 10, "percent_of_heat": 1.9}], "heat_capacity_weighted_anharmonic_linewidth_percent_of_frequency": 3.8, "cubic_forces_at_classical_thermal_displacements_percent_of_harmonic": 21, "four_phonon_percent_of_heat_carrying_phonons_scattering": 19, "tunnelling_percent_of_conductivity": 22}, "ground_state": {"method": "r²SCAN", "program": "dft", "energy_above_hull_meV_per_atom": 0, "magnetic_order": "none"}, "notes_on_the_results": {"notes": ["The direction of the lowest principal value lies along b.", "The conductivity would be 19% higher without four-phonon scattering, and unchanged in the relaxation-time approximation.", "Our own correction for the longest sound waves, which phono3py's mesh samples poorly, gives 12% of the conductivity.", "Tunnelling isn't calculated again for the mean values without four-phonon scattering, with one isotope of each element and in grains, but is held at 0.75 W/(m K).", "By the fitted force constants, the lowest optical mode at Γ is 81 cm⁻¹, with 52% of its kinetic energy on As and 48% on O (17% on O2 and 15% on O3); and the lowest mode of the waves that double the cell, at q = (0, 0, 1/2), is 60 cm⁻¹, with 50% of its kinetic energy on As, 37% on O (11% on O3 and 10% on O4) and 13% on Ti.", "A separate calculation of its harmonic spectrum, by frozen waves, found no imaginary mode at its own wavevectors."]}, "run_times": {"this_property": ["Drawing of randomly displaced supercells: 2 s on 4 vCPUs (AMD EPYC).", "r²SCAN single point, 66 runs: from 7 s (100 atoms, 2 k-points) to 30 s (100 atoms, 2×2×2 k-mesh) on 16 vCPUs (AMD EPYC), summing to 18 min.", "r²SCAN single point, 8 runs (60 atoms, 4 k-points): 16 to 21 s each on 4 vCPUs (AMD EPYC), summing to 2.6 min.", "r²SCAN DFPT permittivity and Born charges with their ground state (20 atoms, 45 k-points, further k-points of its own for the field's response): 29 s on 16 vCPUs (AMD EPYC).", "phono3py and FourPhonon, phonon Boltzmann transport with three-phonon scattering and randomly sampled four-phonon processes, after a fit of force constants to given forces (20 atoms, 350 three-phonon q-points): 6.5 min on 16 vCPUs (AMD EPYC).", "Together these used 6.8 vCPU-hours."]}}